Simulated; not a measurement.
{"formula": "ZnGa2GeN4", "space_group": "I-42m", "property": "surface energy and band edges", "of": {"face": "(0 0 1)", "terminations": ["ZnGe, with 2 N at 1.11 Å beneath it as cut", "2 N, with 2 Ga at 1.11 Å beneath it as cut"]}, "method": {"name": "r²SCAN on a slab", "program": "dft"}, "notes": ["The cut breaks 9.8 Ge–N (1.86 Å) and 9.8 Zn–N (2.03 Å) bonds per nm², for the two new faces together.", "The slab's two sides differ, so its energy and stress are their means, and any pair of numbers is in the order of the terminations.", "The slab is bare and stoichiometric. A learned potential (PET-OMat) chose its cut.", "The remaining notes are on the crystal's structure and ground state.", "The gap in r²SCAN is typically 20 to 30% too narrow, by our tests."], "caution": "Some of these results are doubtful; see the notes after them.", "structure": {"cell": {"a": 4.524, "c": 8.867}, "sites": [["Zn", "2a", 0, 0, 0], ["Ga", "4d", 0, 0.5, 0.25], ["Ge", "2b", 0, 0, 0.5], ["N", "8i", 0.234, 0.234, 0.3748]], "relaxed_in": "r²SCAN", "starting_structure": "a calculated one from the Alexandria database", "slab": {"atoms": 80, "thickness_A": 22.2, "surface_cell": {"a": 4.52, "b": 9.05, "gamma": 90.0}}}, "values": {"mean_surface_energy_J_per_m2": null, "ionisation_energy_eV": null, "electron_affinity_eV": null}, "ground_state": {"method": "r²SCAN", "program": "dft", "energy_above_hull_meV_per_atom": 6, "magnetic_order": "none"}, "notes_on_the_results": {"notes": ["As cut, the slab has an electric field inside, from a polar cut or from charge that passes between its sides, and it wasn't relaxed. Another termination of this face needn't have one. Such a field tilts a slab's levels, and makes its energy depend on its thickness. So its figures are unreliable, and none is given as a value."], "on_the_method": {"known_error": "None applies, since it gives no value."}}, "run_times": {"this_property": ["The learned potential PET-OMat, first guess at the structure, which DFT may not use (8 atoms): 9 s on 4 vCPUs (Intel Xeon).", "The learned potential PET-OMat, screening and relaxations of candidate slabs, 4 runs (at most 128 atoms): from 64 s (1 face) to 4.0 min (13 faces) on 16 vCPUs, summing to 7.5 min.", "r²SCAN single point, 22 runs: from 13 s (48 atoms, 6 k-points, cell with vacuum) to 7.6 min (80 atoms, 70 k-points, cell with vacuum) on 16 vCPUs (AMD EPYC), summing to 33 min.", "r²SCAN single point, 11 runs: from 9 s (8 atoms, 128 k-points) to 2.2 min (8 atoms, 2,250 k-points) on 4 vCPUs (AMD EPYC), summing to 7.4 min.", "r²SCAN relaxation in a fixed cell, 6 runs (cell with vacuum): from 15 s (32 atoms, 9 k-points, 5 steps) to 95 s (80 atoms, 15 k-points, 5 steps) on 16 vCPUs, summing to 4.4 min.", "r²SCAN single point with band energies, 3 runs (cell with vacuum): from 42 s (48 atoms, 16 k-points, bands at 24 k-points) to 2.7 min (80 atoms, 24 k-points, bands at 29 k-points) on 16 vCPUs (AMD EPYC), summing to 5.5 min.", "r²SCAN single point with band energies, 2 runs (8 atoms, bands at 1 k-point): 6 s (75 k-points) and 8 s (5×5×5 k-mesh) on 4 vCPUs (AMD EPYC).", "HSE06 single point (8 atoms, 5×5×5 k-mesh): 8 s on 16 vCPUs (AMD EPYC).", "HSE06 single point, 3 runs (cell with vacuum): from 3.4 min (32 atoms, 9 k-points) to 24 min (48 atoms, 8 k-points) on 16 vCPUs (AMD EPYC), summing to 43 min.", "Together these used 25 vCPU-hours.", "These runs were for 7 cuts of its faces together."]}}